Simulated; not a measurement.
{"formula": "Fe", "space_group": "Fm-3m", "property": "Bader charges", "method": {"name": "r²SCAN, with Bader's analysis of the density", "program": "our DFT code", "known_error": "In our tests on over 100 crystals, our DFT code's and VASP's mean charges of an element differed by 0.01 e in the median, and by about 0.3 e at most, in perchlorates, where our DFT code's match a calculation with all the electrons."}, "notes": ["A Bader charge is not an oxidation state: in a salt it's usually smaller, and in an alloy it also counts how the atoms share the space.", "Our own script averages the atoms' charges, and gives any maximum of the density on a bond between two like atoms of a non-metal or metalloid to those atoms.", "Electrons between the atoms, as in an electride, count as an atom's unless the density has a maximum there.", "The remaining notes are on the crystal's structure and ground state.", "A real form can lie above another if it is made at high pressure or temperature. DFT can also misrank two forms, as r²SCAN puts rutile above anatase, and hcp Co above bcc.", "r²SCAN can give a metal moments that are too large, or that the real one lacks, and can choose the wrong order."], "caution": "The crystal's structure or ground state is in some doubt; see the notes after the results.", "structure": {"cell": {"a": 3.649}, "sites": [["Fe", "4a", 0, 0, 0]], "relaxed_in": "r²SCAN", "starting_structure": "a measured one from the Crystallography Open Database"}, "values": {"mean_charges_e": {"Fe": 0.0}, "mean_basin_volumes_Å3": {"Fe": 12.1}}, "ground_state": {"method": "r²SCAN", "program": "our DFT code", "energy_above_hull_meV_per_atom": 102, "magnetic_order": "ferromagnetic"}, "notes_on_the_results": {"notes": ["The remaining notes are on the crystal's structure and ground state.", "Another structure of this formula, a measured one (COD 9006587) in space group Im-3m, lies 102 meV per atom below the crystal."]}, "run_times": {"this_property": ["Our DFT code, r²SCAN single point with Bader charges (1 atom, 26×26×26 k-mesh, spin-polarised): 5 s on 4 vCPUs (AMD EPYC)."]}}